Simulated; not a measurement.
{"formula": "Sr(OH)Cl", "space_group": "P6_3mc", "property": "band gap under pressure", "method": {"name": "r²SCAN, from cells of slightly less and more volume with the shape and atoms relaxed, at 0 K", "program": "dft", "known_error": "In our tests of r²SCAN on nine mostly stiff crystals without moments, the gap's dE/d ln V was on average 1.0 eV from the measured one and its dE/dP 7 meV per GPa, though a soft crystal's error per GPa can be many times that."}, "notes": ["The remaining notes are on the crystal's structure and ground state.", "The gap in r²SCAN is typically 20 to 30% too narrow, by our tests."], "structure": {"cell": {"a": 4.152, "c": 9.944}, "sites": [["Sr", "2b", "1/3", "2/3", 0], ["O", "2a", 0, 0, 0.066], ["H", "2a", 0, 0, 0.1631], ["Cl", "2b", "1/3", "2/3", 0.3124]], "relaxed_in": "r²SCAN", "starting_structure": "a calculated one from the Materials Project"}, "values": {"gap_slope_with_pressure_meV_per_GPa": 82.1, "gap_slope_with_log_volume_eV": -3.25, "least_direct_gap_slope_with_log_volume_eV": -3.65, "hydrostatic_bulk_modulus_GPa": 39.6}, "ground_state": {"method": "r²SCAN", "program": "dft", "energy_above_hull_meV_per_atom": 0, "band_gap_eV": 5.71, "magnetic_order": "none"}, "notes_on_the_results": {"notes": ["With 2% less and more volume (steps of 0.02 in ln V), and the shape and atoms relaxed, the pressure changes by +0.83 and −0.75 GPa, which is a bulk modulus of 39.6 GPa. Each 1% of volume changes a by 0.28% and c by 0.44%.", "The r²SCAN gap changes by +64 meV when squeezed and by −66 meV when stretched, so dE/d ln V is −3.25 eV and dE/dP is 82.1 meV per GPa.", "The least direct gap changes by +73 meV when squeezed and by −73 meV when stretched, so its dE/d ln V is −3.65 eV and its dE/dP is 92.3 meV per GPa."]}, "run_times": {"this_property": ["r²SCAN relaxation in a fixed cell, 5 runs (8 atoms, 324 k-points): from 12 s (1 step) to 22 s (4 steps) on 4 vCPUs (AMD EPYC), summing to 83 s.", "r²SCAN single point with band energies, 3 runs (8 atoms, 108 k-points, bands at 42 k-points): 7 to 11 s each on 4 vCPUs (AMD EPYC), summing to 28 s.", "Together these used 7.4 vCPU-minutes."]}}